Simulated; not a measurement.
{"formula": "SrPd5Bi2", "space_group": "Immm", "property": "optical response and colour of a metal", "method": {"name": "r²SCAN", "program": "dft", "known_error": "In our tests on 21 metals, its reflectance near 633 nm missed the measured one by 4 percentage points in the median, but by 19 to 28 in copper, TiN and AuAl₂, and in an earlier test by 38 in VN."}, "notes": ["The spectrum is that of independent particles, without local fields or spin–orbit coupling. The free electrons' damping isn't calculated, but taken as 0.1 eV. The transitions between bands are smeared by 0.1 eV, and their lifetimes, which would smooth peaks and dips, are left out.", "A reflectance is a flat surface's at normal incidence, and the colour is that of its mirror reflection in daylight. They and ε are means over polarisations. The film is free-standing and has that mean ε, and the sunlight is AM1.5G. The sphere is far smaller than the wavelength, and a value for a range is a mean over photon energy.", "The lowest plasmon is taken as the first energy at which ε₁ rises through zero with an ε₂ under 2, or under 5 if that zero is sharp."], "values": {"unscreened_plasma_energy_of_free_electrons_eV": 3.74, "least_unscreened_plasma_energy_over_polarisations_eV": 3.55, "polarisation_of_plasmon_and_onset": "none, as they are those of the mean ε", "lowest_plasmon_eV": null, "interband_onset_eV": null, "reflectance_percent": {"450 nm": 47, "550 nm": 54, "633 nm": 58, "650 nm": 58}, "permittivity_at_633_nm": {"ε1": -5.5, "ε2": 16}, "interband_ε2": {"0.5 eV": 65, "0.75 eV": 40, "1 eV": 30, "1.25 eV": 25, "1.5 eV": 22, "2 eV": 15, "3 eV": 8.4, "5 eV": 6.5}, "plasmonic_quality_−ε1/ε2_at_633_nm": 0.35, "colour_CIELAB": {"L*": 79, "a*": 1, "b*": 7, "C*": 7}, "sunlight_absorbed_by_an_opaque_piece_percent": 41, "daylight_through_a_10_nm_film_percent": 33, "width_of_hyperbolic_range_eV": 0.0, "absorption_of_a_small_sphere_in_water_um2_per_um3": {"400 to 700 nm": 24, "700 to 1350 nm": 6.1}, "mean_interband_ε2_from_800_to_2500_nm": 33}, "structure": {"cell": {"a": 4.23, "b": 7.084, "c": 11.426}, "sites": [["Sr", "2a", 0, 0, 0], ["Pd", "2d", 0.5, 0, 0.5], ["Pd", "8l", 0, 0.1939, 0.3778], ["Bi", "4j", 0.5, 0, 0.2623]], "relaxed_in": "r²SCAN", "starting_structure": "a calculated one from the Alexandria database"}, "ground_state": {"method": "r²SCAN", "program": "dft", "energy_above_hull_meV_per_atom": 70, "magnetic_order": "none"}, "notes_on_the_results": {"notes": ["The free electrons' plasma energy is 3.74 eV (3.9 along a, 3.7 along b and 3.6 along c). The mean ε₁ first rises through zero at 3.81 eV, but with an ε₂ of 7.0 that is too damped to count as a plasmon. The mean ε has no plasmon up to 24 eV.", "The mean ε₂ of the transitions between bands is already over 1 at 0.3 eV, the lowest energy that is looked at, so no onset is given.", "At 633 nm, depending on the polarisation, it reflects 56% along a, 55% along b and 63% along c, a contrast of 8 points.", "The absorption of a small sphere of it in water has no strong, clear peak between 0.5 and 5 eV, but rises to 69 μm² per μm³ by 5 eV. The sphere's plasmon needs ε₁ near −3.5 and a small ε₂.", "From 3.15 eV to 4.16 eV, ε₁ is negative for one polarisation and positive for another, and that is the widest of several such stretches. But to count as hyperbolic it has to be larger in size than ε₂ in both, and no such range is 0.05 eV wide. Within that stretch it comes nearest at 3.84 eV, where ε is 1.3 + 7.1i along a, 0.85 + 7.9i along b and −1.9 + 6.2i along c."]}, "run_times": {"this_property": ["r²SCAN single point with independent-particle optics (8 atoms, 320 k-points, 80-point k-mesh for the optics, 146 bands, k·p interpolation between the k-points): 1.8 min on 4 vCPUs (AMD EPYC)."]}}